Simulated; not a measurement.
{"formula": "Y2HfInN", "space_group": "P4/mmm", "property": "optical response and colour of a metal", "method": {"name": "r²SCAN", "program": "dft", "known_error": "In our tests on 21 metals, its reflectance near 633 nm missed the measured one by 4 percentage points in the median, but by 19 to 28 in copper, TiN and AuAl₂, and in an earlier test by 38 in VN."}, "notes": ["The spectrum is that of independent particles, without local fields or spin–orbit coupling. The free electrons' damping isn't calculated, but taken as 0.1 eV. The transitions between bands are smeared by 0.1 eV, and their lifetimes, which would smooth peaks and dips, are left out.", "A reflectance is a flat surface's at normal incidence, and the colour is that of its mirror reflection in daylight. They and ε are means over polarisations. The film is free-standing and has that mean ε, and the sunlight is AM1.5G. The sphere is far smaller than the wavelength, and a value for a range is a mean over photon energy.", "These are the figures of the magnetic order that is given, and can change much with that order. The plasma energy and colour can be far off if the moments are false.", "The lowest plasmon is taken as the first energy at which ε₁ rises through zero with an ε₂ under 2, or under 5 if that zero is sharp. The strongest peak of energy loss can lie far higher. Over 8 eV ε₁ often grazes zero, so the plasmon can be many eV wide, and another zero could have counted. Its energy hasn't been tested against measurement.", "The remaining notes are on the crystal's structure and ground state.", "r²SCAN can give a metal moments that are too large, or that the real one lacks, and can choose the wrong order."], "caution": "The crystal's structure or ground state is in some doubt; see the notes after the results.", "values": {"unscreened_plasma_energy_of_free_electrons_eV": 3.36, "least_unscreened_plasma_energy_over_polarisations_eV": 3.19, "polarisation_of_plasmon_and_onset": "none, as they are those of the mean ε", "lowest_plasmon_eV": 8.86, "interband_onset_eV": null, "reflectance_percent": {"450 nm": 52, "550 nm": 54, "633 nm": 53, "650 nm": 53}, "permittivity_at_633_nm": {"ε1": 5.5, "ε2": 23}, "interband_ε2": {"0.5 eV": 6.0, "0.75 eV": 4.1, "1 eV": 11, "1.25 eV": 17, "1.5 eV": 20, "2 eV": 22, "3 eV": 12, "5 eV": 7.4}, "colour_CIELAB": {"L*": 78, "a*": -1, "b*": 1, "C*": 2}, "sunlight_absorbed_by_an_opaque_piece_percent": 50, "daylight_through_a_10_nm_film_percent": 21, "width_of_hyperbolic_range_eV": 0.0, "absorption_of_a_small_sphere_in_water_um2_per_um3": {"400 to 700 nm": 15, "700 to 1350 nm": 3.8}, "mean_interband_ε2_from_800_to_2500_nm": 12}, "structure": {"cell": {"a": 4.867, "c": 4.385}, "sites": [["Y", "2e", 0, 0.5, 0.5], ["Hf", "1a", 0, 0, 0], ["In", "1c", 0.5, 0.5, 0], ["N", "1b", 0, 0, 0.5]], "relaxed_in": "r²SCAN", "starting_structure": "a calculated one from the Alexandria database"}, "ground_state": {"method": "r²SCAN", "program": "dft", "energy_above_hull_meV_per_atom": 112, "magnetic_order": "ferromagnetic", "kind_of_order_is_decided_in_this_method": false}, "notes_on_the_results": {"notes": ["The free electrons' plasma energy is 3.36 eV (3.4 across c and 3.2 along c). The mean ε₁ first rises through zero at 0.70 eV, but with an ε₂ of 6.4 that is too damped to count as a plasmon. The lowest zero that is sharp, or has little loss, is the plasmon at 8.86 eV.", "Up to 8 eV, the mean ε₂ of the transitions between bands has a local peak of 24 at 1.8 eV. It is already over 1 at 0.3 eV, the lowest energy that is looked at, so no onset is given. A clear window, in which it stays under 1 just above the plasmon, is looked for only where the plasmon lies under 5 eV.", "Between 0.5 and 5 eV, a small sphere of it in water absorbs with its most prominent peak at 0.70 eV, where its cross-section for each volume is 8.7 μm² per μm³ and ε is −3.7 + 6.5i for the polarisation that absorbs most. By 5 eV that cross-section has risen further, to 64. The sphere's plasmon needs ε₁ near −3.5 and a small ε₂.", "From 4.20 eV to 5.38 eV, ε₁ is negative for one polarisation and positive for another, and that is the widest of several such stretches. But to count as hyperbolic it has to be larger in size than ε₂ in both, and no such range is 0.05 eV wide. Within that stretch it comes nearest at 4.89 eV, where ε is −2.0 + 7.8i across c and 1.8 + 7.3i along c.", "The remaining notes are on the crystal's structure and ground state.", "The magnetic order is undecided, since the lowest states are too close to rank with confidence."]}, "run_times": {"this_property": ["r²SCAN single point with independent-particle optics (5 atoms, 864 k-points, 80 bands, k·p interpolation between the k-points, spin-polarised): 2.1 min on 4 vCPUs (Intel Xeon)."]}}